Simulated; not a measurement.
{"formula": "Ca2Zn3Ga", "space_group": "Fmmm", "property": "plasma frequency and Fermi velocity", "method": {"name": "r²SCAN", "program": "The DFT code and BoltzTraP2 26.3.1", "known_error": "In our tests on 28 metals, its plasma frequencies missed the measured ones by 13% in the median and were mostly too high, most of all in the magnets Fe and FeSn, at 1.7 and 2.6 times the measured."}, "notes": ["BoltzTraP2 interpolated the bands from 6906 irreducible k-points. The sums over the Fermi surface are at 300 K, without spin–orbit coupling. The plasma frequency is Drude's, unscreened. All electrons are taken to have one mean free path λ, which isn't calculated. Correlations that make electrons heavier are left out."], "structure": {"cell": {"a": 7.461, "b": 8.903, "c": 15.426}, "sites": [["Ca", "8f", 0.25, 0.25, 0.25], ["Ca", "8g", 0.2466, 0, 0], ["Zn", "8i", 0, 0, 0.167], ["Zn", "16m", 0, 0.2486, 0.4167], ["Ga", "8i", 0, 0, 0.3341]], "relaxed_in": "r²SCAN", "starting_structure": "a calculated one from the Alexandria database"}, "values": {"plasma_frequency_eV": 4.56, "rms_fermi_velocity_1e5_m_per_s": 5.88, "resistivity_times_mean_free_path_1e-16_ohm_m2": 15.4, "lowest_plasma_frequency_eV": 4.41, "highest_plasma_frequency_eV": 4.71, "resistivity_times_mean_free_path_along_best_axis_1e-16_ohm_m2": 14.6, "resistivity_times_mean_free_path_along_worst_axis_1e-16_ohm_m2": 16.5}, "ground_state": {"method": "r²SCAN", "program": "dft", "energy_above_hull_meV_per_atom": 31, "magnetic_order": "none"}, "notes_on_the_results": {"notes": ["The plasma frequency is 4.71 eV along a, 4.56 along c and 4.41 along b, with a root mean square of 4.56. On their own k-mesh, these sums have 0.49 states per eV and atom at the Fermi level.", "The resistivity times λ is 14.6 × 10⁻¹⁶ Ω m² along a, 15.3 along c and 16.5 along b, with a harmonic mean of 15.4.", "The remaining notes are on the crystal's structure and ground state.", "The crystal lies 31 meV per atom above another structure of this formula, one from the Materials Project in space group Cm."]}, "run_times": {"this_property": ["r²SCAN single point with band energies, 14 runs (12 atoms, 189 k-points): from 7 s (bands at 60 k-points) to 2.5 min (bands at 2,302 k-points) on 16 vCPUs, summing to 13 min.", "BoltzTraP2, band interpolation and Boltzmann transport, 5 runs (12 atoms, 7 bands): from 6 s (60 irreducible k-points) to 58 s (2,552 irreducible k-points) on 4 vCPUs (AMD EPYC), summing to 97 s.", "BoltzTraP2, band interpolation and Boltzmann transport (12 atoms, 7 bands, 6,906 irreducible k-points): 2.9 min on 32 vCPUs (AMD EPYC).", "Together these used 5.0 vCPU-hours."]}}